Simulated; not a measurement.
{"formula": "Rb2Tl2SnBr6", "space_group": "C2/m", "property": "relaxed structure and formation energy", "method": {"name": "r²SCAN+rVV10", "program": "our DFT code"}, "notes": ["A learned potential took the relaxation's first steps, and DFT finished it. No distortion of lower symmetry was looked for, except any that an order of spins or orbitals brings, so the crystal may be unstable against one.", "The values with spin–orbit coupling rest on a further run, with no atom moved. All the others leave it out. In our tests on six compounds, our DFT code and VASP differed by 0.01 eV per atom on average in the coupling's effect on the formation energy.", "The hull is built from a list of measured and predicted phases of these elements, in the same method. Most of those were relaxed by a learned potential and then loosely by DFT, which in a few left the potential's cell as it was.", "Without spin–orbit coupling, which lowers free atoms of Tl, Pb, Bi and Po, the cohesive energy is too high.", "A label such as Br1 counts that element's sites, in the structure's order.", "The formation energy is relative to bcc Rb, hcp Tl, grey Sn and solid Br₂.", "Our list of phases has no other structure of this formula, so none was compared.", "Without spin–orbit coupling, the gap in r²SCAN+rVV10 of a halide of Tl or Pb is typically about 10% too narrow.", "With spin–orbit coupling a gap in r²SCAN+rVV10 is usually too narrow, so it needn't be nearer the real one than the gap without."], "values": {"formation_energy_eV_per_atom": -1.261, "energy_above_hull_meV_per_atom": 59, "cohesive_energy_eV_per_atom": 2.96, "band_gap_eV": 2.76, "gap_is_direct": false, "least_direct_gap_eV": 2.81, "density_g_per_cm3": 4.64, "volume_Å3_per_atom": 38.3, "magnetic_order": "none", "formation_energy_with_spin_orbit_eV_per_atom": -1.226, "band_gap_with_spin_orbit_eV": 2.52, "least_direct_gap_with_spin_orbit_eV": 2.56, "dimensions_of_bonding": 3, "is_polar": false, "nearest_neighbours_Å": {"Sn–Br": 2.99, "Tl–Br": 3.26, "Rb–Br": 3.37}, "neighbours": {"Rb": "6 Br (2 at 3.37, 2 at 3.38 and 2 at 3.40 Å) [RbBr₆ octahedron, angles 77 to 102°]", "Tl": "6 Br (2 at 3.26, 2 at 3.29 and 2 at 3.38 Å) [TlBr₆ octahedron, angles 80 to 98°]", "Sn": "6 Br (4 at 2.99 and 2 at 3.00 Å) [SnBr₆ octahedron]", "Br1": "1 Sn at 3.00 Å, 2 Tl at 3.26 Å and 2 Rb at 3.38 Å", "Br2": "1 Sn at 2.99 Å, 2 Tl at 3.29 and 3.38 Å and 2 Rb at 3.37 and 3.40 Å"}, "lowest_mixture_of_other_formulas": [{"formula": "Rb3Sn2Br7", "space_group": "P2_1/c", "share_of_atoms": 0.545, "formation_energy_eV_per_atom": -1.453, "structure_is_by_analogy": true}, {"formula": "TlBr", "space_group": "Pm-3m", "share_of_atoms": 0.364, "formation_energy_eV_per_atom": -0.954, "structure_is_from": "the Materials Project"}, {"formula": "RbBr", "space_group": "Pm-3m", "share_of_atoms": 0.091, "formation_energy_eV_per_atom": -1.985, "structure_is_from": "the Materials Project"}], "energy_above_that_mixture_meV_per_atom": 59}, "structure": {"cell": {"a": 8.532, "b": 13.721, "c": 7.676, "beta": 110.33}, "sites": [["Rb", "4g", 0, 0.3422, 0], ["Tl", "4h", 0, 0.1822, 0.5], ["Sn", "2a", 0, 0, 0], ["Br", "4i", 0.2024, 0, 0.7497], ["Br", "8j", 0.2277, 0.1524, 0.2352]], "relaxed_in": "r²SCAN+rVV10", "before_relaxation": {"source": "a calculated one from the Alexandria database", "space_group": "C2/m", "cell": {"a": 8.633, "b": 13.963, "c": 8.04, "beta": 110.19}, "sites": [["Rb", "4g", 0, 0.341, 0], ["Tl", "4h", 0, 0.1778, 0.5], ["Sn", "2a", 0, 0, 0], ["Br", "4i", 0.2018, 0, 0.7588], ["Br", "8j", 0.2232, 0.1532, 0.2325]]}}, "notes_on_the_results": {"notes": ["Through its 6 Br, Tl shares edges with 3 Tl and 2 Sn, and corners with 2 Sn. Through its 6 Br, Sn shares edges with 4 Tl, and corners with 4 Tl. That count leaves out Rb.", "The RbBr in the mixture lies 3 meV per atom below its usual form, which is in space group Fm-3m (COD 9009737).", "No moments survive from a start with parallel spins.", "The band gap is indirect, from a point near k = (0, 0.5, 0) to the zone-boundary point k = (0, 1, 0). At their nearest, the two edges' k-points lie 0.23 Å⁻¹ apart. The least direct gap lies at the zone-boundary point k = (0, 1, 0). Here k is in the reciprocal axes of the conventional cell."], "on_the_method": {"known_error": "On compounds with a large volume per atom in our tests, it missed measured formation enthalpies by 0.06 eV per atom and volumes by 1.7% on average. Its competing phases and elements may have used any of our builds. Put on one zero, their energies agreed within 0.13 meV per atom in nine of ten, but about one magnetic run in fifty ended in another state."}}, "run_times": {"relaxation_and_ground_state": ["The learned potential PET-MAD, first guess at the structure, which DFT may not use (11 atoms): 16 s on 4 vCPUs (AMD EPYC).", "Our DFT code, r²SCAN+rVV10 single point, 2 runs (11 atoms): 15 s (20 k-points) and 20 s (3×3×3 k-mesh, spin-polarised) on 4 vCPUs (Intel Xeon).", "Our DFT code, r²SCAN+rVV10 relaxation, 2 runs (11 atoms): 5 s (3×3×3 k-mesh, 6 steps) and 11 s (96 k-points, 2 steps) on 16 vCPUs.", "Our DFT code, r²SCAN+rVV10 single point with band energies, 2 runs (11 atoms, 3×3×3 k-mesh): 9 s (bands at 43 k-points) and 11 s (bands at 81 k-points) on 16 vCPUs (Intel Xeon).", "Our DFT code, r²SCAN+rVV10 single point with band energies (11 atoms, 3×3×3 k-mesh, bands at 15 k-points): 14 s on 4 vCPUs (Intel Xeon).", "Our DFT code, r²SCAN+rVV10+SOC single point with band energies, 2 runs (11 atoms, 20 k-points): 14 s (bands at 12 k-points) and 18 s (with a search for the band edges over many further k-points) on 16 vCPUs (Intel Xeon).", "Together these used 22 vCPU-minutes."]}}